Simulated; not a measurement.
{"material": "amorphous Fe₆₅Zr₂₀Co₉Si₆", "nominal_atomic_percent": {"Co": 9.0, "Fe": 65.0, "Si": 6.0, "Zr": 20.0}, "how_its_cells_were_made": "The learned potential PET-OMat-S 1.0 cooled 4 melts of about 100 atoms (starting temperature 1900 to 2200 K) at 20 to 24 K/ps, with its pressure corrected to DFT's, to 45% of their starting temperature, and then to 300 K in a few ps. VASP, in r²SCAN at one k-point, with collinear spin from a ferromagnetic start, then relaxed each glass's atoms and volume at 0 K. So fast a quench leaves more disorder than a real glass has, and the composition may really crystallise or unmix.", "cell": "Number 3 of 4. One cell's values scatter about the glass's.", "atoms_in_the_cell": {"Co": 8, "Fe": 64, "Si": 6, "Zr": 20}, "structure": {"method": "A learned potential's quench, relaxed in r²SCAN by VASP.", "cubic_cell_side_angstrom": 11.116, "positions_angstrom": {"Co": [[3.6, 8.94, 1.56], [5.14, 2.85, 6.87], [6.88, 0.31, 2.89], [4.94, 0.53, 6.99], [6.82, 10.43, 8.32], [8.39, 5.74, 5.92], [5.96, 7.29, 4.89], [10.57, 6.74, 0.0]], "Fe": [[0.75, 7.64, 2.13], [4.13, 5.11, 0.0], [1.55, 5.19, 0.8], [1.55, 7.21, 4.56], [4.59, 10.84, 9.03], [4.3, 2.37, 10.94], [4.67, 10.57, 3.12], [3.55, 10.71, 5.38], [1.71, 9.09, 5.97], [8.25, 1.23, 4.85], [6.03, 6.16, 9.48], [2.29, 4.17, 9.73], [7.0, 3.89, 8.03], [10.74, 8.87, 4.52], [10.27, 8.25, 9.1], [9.37, 8.15, 2.43], [0.63, 5.07, 5.54], [6.02, 1.73, 9.24], [10.4, 9.09, 0.23], [6.99, 1.78, 0.75], [10.7, 10.25, 2.36], [5.53, 8.47, 9.16], [7.08, 3.42, 5.52], [8.32, 7.95, 4.8], [8.74, 10.16, 3.8], [5.59, 3.91, 1.63], [11.08, 10.02, 7.23], [8.94, 10.14, 6.26], [2.14, 6.64, 6.97], [1.58, 8.33, 8.43], [4.99, 1.72, 2.23], [0.96, 1.18, 2.37], [0.02, 4.44, 7.98], [0.21, 3.34, 1.78], [4.65, 4.08, 8.95], [9.42, 10.65, 8.75], [3.24, 9.19, 10.02], [3.54, 1.94, 8.54], [1.33, 5.18, 3.24], [10.22, 6.43, 4.18], [6.5, 3.87, 10.46], [2.41, 10.74, 7.72], [0.85, 6.17, 9.31], [3.52, 6.52, 9.14], [10.98, 3.91, 10.46], [9.13, 3.7, 6.82], [2.93, 3.35, 1.95], [9.64, 1.26, 6.91], [8.35, 10.42, 1.36], [9.28, 1.27, 2.6], [0.23, 2.84, 6.22], [2.16, 7.39, 11.1], [4.08, 8.52, 4.24], [10.42, 5.58, 2.01], [2.52, 0.4, 10.15], [3.05, 0.56, 1.36], [1.49, 9.91, 0.68], [7.12, 2.73, 3.19], [7.21, 1.32, 7.01], [4.83, 7.65, 0.09], [6.35, 5.93, 0.72], [3.1, 1.31, 3.72], [2.85, 1.77, 6.1], [5.48, 1.39, 4.77]], "Si": [[7.79, 0.18, 10.3], [1.71, 2.38, 0.1], [8.48, 6.5, 1.07], [0.6, 10.21, 9.53], [1.55, 3.01, 4.19], [3.64, 6.32, 5.14]], "Zr": [[4.15, 8.61, 7.1], [0.22, 0.5, 4.98], [0.77, 1.73, 8.45], [10.48, 0.88, 0.15], [6.4, 10.02, 5.33], [4.47, 3.81, 4.21], [6.49, 8.45, 2.48], [2.02, 9.82, 3.35], [5.4, 10.62, 0.38], [7.65, 8.02, 7.46], [3.76, 6.43, 2.37], [10.6, 7.21, 6.75], [8.85, 5.63, 9.29], [2.7, 4.19, 6.97], [7.35, 5.55, 3.45], [9.83, 3.56, 4.12], [5.61, 5.69, 6.85], [7.79, 8.49, 10.55], [8.65, 3.77, 1.08], [8.8, 2.47, 9.22]]}}, "density": {"method": "The volume that VASP's r²SCAN gave after the learned potential's quench.", "known_error": "Against 31 measured amorphous metals it was 3% high on average, and its root-mean-square error in a change was 9%.", "g_per_cm3": 7.3}}